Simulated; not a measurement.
{"formula": "CuGe", "space_group": "P6_3/mmc", "property": "plasma frequency and Fermi velocity", "method": {"name": "r²SCAN", "program": "The DFT code and BoltzTraP2 26.3.1", "known_error": "In our tests on 28 metals, its plasma frequencies missed the measured ones by 13% in the median and were mostly too high, most of all in the magnets Fe and FeSn, at 1.7 and 2.6 times the measured."}, "notes": ["BoltzTraP2 interpolated the bands from 264 irreducible k-points. The sums over the Fermi surface are at 300 K, without spin–orbit coupling. The plasma frequency is Drude's, unscreened. All electrons are taken to have one mean free path λ, which isn't calculated. Correlations that make electrons heavier are left out."], "values": {"plasma_frequency_eV": 8.77, "rms_fermi_velocity_1e5_m_per_s": 11.9, "resistivity_times_mean_free_path_1e-16_ohm_m2": 7.78, "lowest_plasma_frequency_eV": 8.21, "highest_plasma_frequency_eV": 9.04, "resistivity_times_mean_free_path_along_best_axis_1e-16_ohm_m2": 7.38, "resistivity_times_mean_free_path_along_worst_axis_1e-16_ohm_m2": 8.74}, "structure": {"cell": {"a": 3.797, "c": 4.887}, "sites": [["Cu", "2a", 0, 0, 0], ["Ge", "2c", "1/3", "2/3", 0.25]], "relaxed_in": "r²SCAN", "starting_structure": "a calculated one from the Alexandria database"}, "ground_state": {"method": "r²SCAN", "program": "dft", "energy_above_hull_meV_per_atom": 119, "magnetic_order": "none"}, "notes_on_the_results": {"notes": ["The plasma frequency is 9.04 eV in the ab plane and 8.21 along c, with a root mean square of 8.77. On their own k-mesh, these sums have 0.32 states per eV and atom at the Fermi level.", "The resistivity times λ is 7.38 × 10⁻¹⁶ Ω m² in the ab plane and 8.74 along c, with a harmonic mean of 7.78."]}, "run_times": {"this_property": ["r²SCAN single point with band energies, 3 runs (4 atoms, 968 k-points): from 8 s (bands at 114 k-points) to 16 s (bands at 320 k-points) on 4 vCPUs (AMD EPYC), summing to 34 s.", "BoltzTraP2, band interpolation and Boltzmann transport, 2 runs (4 atoms): 8 s (4 bands, 114 irreducible k-points) and 10 s (5 bands, 264 irreducible k-points) on 4 vCPUs (AMD EPYC).", "Together these used 3.5 vCPU-minutes."]}}